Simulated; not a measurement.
{"formula": "CaGaAs", "space_group": "Pnma", "property": "lattice thermal conductivity", "of": {"temperature_K": 300}, "method": {"name": "harmonic phonons by finite displacements in r²SCAN", "program": "Our DFT code for the forces and phonopy 4.13 for the interpolation, with our own scripts for the force constants and sums", "known_error": "In our tests of r²SCAN, 11 of 136 crystals with a measured structure had an imaginary mode, and in 7 crystals whose lowest mode was at 20i to 73i cm⁻¹, VASP's lay within 9 cm⁻¹ of it."}, "notes": ["The electrons are smeared by 0.15 eV, which weakens any anomaly that comes from the Fermi surface.", "In a metal an imaginary mode can depend on the functional: in our test on a compound without moments, one of about 70i cm⁻¹ in r²SCAN was a real 75 in PBEsol.", "The k-points can move a metal's low modes far: in our tests a denser mesh raised one by half in one metal, and made a large imaginary one real in another."], "caution": "Some of these results are doubtful; see the notes after them.", "values": {"conductivity_W_per_m_K": null}, "structure": {"cell": {"a": 7.298, "b": 4.459, "c": 8.617}, "sites": [["Ca", "4c", 0.1243, 0.25, 0.1687], ["Ga", "4c", 0.4907, 0.25, 0.9308], ["As", "4c", 0.1584, 0.25, 0.8253]], "relaxed_in": "r²SCAN", "starting_structure": "a calculated one from the Alexandria database"}, "ground_state": {"method": "r²SCAN", "program": "our DFT code", "energy_above_hull_meV_per_atom": 22, "magnetic_order": "none"}, "notes_on_the_results": {"notes": ["No conductivity was calculated, since the Boltzmann equation needs every phonon to be real.", "There are imaginary modes at 1 of the 8 wavevectors that were calculated. The lowest calculated mode is 41i cm⁻¹ at Γ. It has 60% of its kinetic energy on Ga and 36% on As, and moves the atoms mostly along b. Ga moves furthest. So the crystal, as calculated, would distort at 0 K, unless zero-point motion prevents it. Heat can make such a structure stable, which harmonic phonons can't show.", "The remaining notes are on the crystal's structure and ground state.", "The crystal lies 22 meV per atom above another structure of this formula, one built by analogy with a form of CaGaSb, in space group Cmcm."]}, "run_times": {"this_property": ["Our DFT code, r²SCAN single point (12 atoms, 256 k-points): 34 s on 4 vCPUs (AMD EPYC).", "Our DFT code, r²SCAN single point, 69 runs: from 19 s (12 atoms, 256 k-points) to 2.6 min (24 atoms, 360 k-points) on 16 vCPUs, summing to 68 min.", "phonopy, phonon spectrum and thermal properties from given force constants (12 atoms): 2 s on 4 vCPUs (AMD EPYC).", "phonopy, phonon density of states from given force constants (12 atoms): 2 s on 4 vCPUs (AMD EPYC).", "Together these used 18 vCPU-hours."]}}